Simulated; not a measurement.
{"formula": "Mg2Al2S5", "space_group": "P-3m1", "property": "relaxed structure and formation energy", "method": {"name": "r²SCAN+rVV10", "program": "dft", "known_error": "On layered crystals in our tests, it missed measured formation enthalpies by 0.08 eV per atom and volumes by 1.9% on average. Its competing phases and elements may have used any of our builds. Put on one zero, their energies agreed within 0.13 meV per atom in nine of ten, but about one magnetic run in fifty ended in another state."}, "notes": ["The hull is built from a list of measured and predicted phases of these elements, in the same method. Most of those were relaxed by a learned potential and then loosely by DFT, which in a few left the potential's cell as it was.", "A label such as S1 counts that element's sites, in the structure's order.", "The formation energy is relative to hcp Mg, fcc Al and orthorhombic S₈.", "Our list of phases has no other structure of this formula, so none was compared.", "The gap in r²SCAN+rVV10 is typically 20 to 30% too narrow, by our tests."], "structure": {"cell": {"a": 3.683, "c": 15.205}, "sites": [["Mg", "2d", "1/3", "2/3", 0.0992], ["Al", "2d", "1/3", "2/3", 0.6692], ["S", "1a", 0, 0, 0], ["S", "2d", "1/3", "2/3", 0.3934], ["S", "2d", "1/3", "2/3", 0.811]], "relaxed_in": "r²SCAN+rVV10", "before_relaxation": {"source": "a calculated one, made by putting other elements into a structure from the Materials Project or the Crystallography Open Database and relaxing it with the learned potential PET-OMat", "space_group": "P-3m1", "cell": {"a": 3.709, "c": 15.922}, "sites": [["Mg", "2d", "1/3", "2/3", 0.0948], ["Al", "2d", "1/3", "2/3", 0.6827], ["S", "1a", 0, 0, 0], ["S", "2d", "1/3", "2/3", 0.3785], ["S", "2d", "1/3", "2/3", 0.8188]]}}, "values": {"formation_energy_eV_per_atom": -1.448, "energy_above_hull_meV_per_atom": 29, "cohesive_energy_eV_per_atom": 4.39, "band_gap_eV": 2.43, "gap_is_direct": false, "least_direct_gap_eV": 2.79, "density_g_per_cm3": 2.44, "volume_Å3_per_atom": 19.85, "magnetic_order": "none", "dimensions_of_bonding": 2, "is_polar": false, "nearest_neighbours_Å": {"Al–S": 2.16, "Mg–S": 2.53}, "neighbours": {"Mg": "6 S (3 at 2.53 and 3 at 2.61 Å) [MgS₆ octahedron]", "Al": "4 S (1 at 2.16 and 3 at 2.33 Å) [AlS₄ tetrahedron, angles 104 to 114°]", "S1": "6 Mg at 2.61 Å", "S2": "3 Al at 2.33 Å", "S3": "1 Al at 2.16 Å and 3 Mg at 2.53 Å"}, "shortest_distances_of_other_pairs_Å": {"Mg–Mg": 3.68, "Al–Al": 3.68}, "lowest_mixture_of_other_formulas": [{"formula": "MgAl2S4", "space_group": "Pnma", "share_of_atoms": 0.778, "formation_energy_eV_per_atom": -1.413, "structure_is_from": "the Materials Project"}, {"formula": "MgS", "space_group": "Fm-3m", "share_of_atoms": 0.222, "formation_energy_eV_per_atom": -1.699, "structure_is_from": "the Materials Project"}], "energy_above_that_mixture_meV_per_atom": 29}, "notes_on_the_results": {"notes": ["DFT reaches this structure both by itself and after a learned potential has taken the relaxation's first steps. No distortion of lower symmetry was looked for, except any that an order of spins or orbitals brings, so the crystal may be unstable against one.", "Through its 6 S, Mg shares edges with 9 Mg, and corners with 3 Mg (Mg–S–Mg 180°) and 3 Al. Through its 4 S, Al shares corners with 3 Mg and 6 Al (Al–S–Al 104°).", "The strongest bonds, judged by their lengths, form layers, and the shortest contact between those is S–S at 3.88 Å.", "No moments survive from a start with parallel spins.", "The band gap is indirect, from Γ to L. The least direct gap lies at Γ."]}, "run_times": {"relaxation_and_ground_state": ["r²SCAN+rVV10 single point, 2 runs (9 atoms, 72 k-points, spin-polarised): 4 to 5 s each on 4 vCPUs (Intel Xeon 6975P-C).", "r²SCAN+rVV10 relaxation, 3 runs (9 atoms): from 7 s (36 k-points, 7 steps) to 12 s (300 k-points, 2 steps) on 4 vCPUs (Intel Xeon), summing to 29 s.", "r²SCAN+rVV10 single point with band energies, 2 runs (9 atoms, 72 k-points): 6 s (bands at 74 k-points) and 7 s (bands at 26 k-points) on 4 vCPUs (Intel Xeon).", "Together these used 3.4 vCPU-minutes."]}}